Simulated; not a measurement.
{"formula": "V3TeI4Cl3", "space_group": "Cm", "property": "electric field gradients and quadrupole couplings", "method": {"name": "r²SCAN+U+rVV10 (U = 1 eV on V)", "program": "dft", "known_error": "In our tests on 74 crystals, none a known magnet or with a U, 83 quadrupole couplings lay typically 10% from the measured ones, but small ones can be far off, and in four salts with nearly degenerate d orbitals Fe's Mössbauer splittings were mostly 1.6 to 3 times too large."}, "notes": ["The gradients are for atoms at rest. Vzz is the tensor's principal value of largest size. A coupling is the size of eQVzz/h, for the isotope's tabulated quadrupole moment Q (Stone, IAEA, INDC(NDS)-0833, 2021). A site's number counts its element's sites in the structure's order.", "Spin–orbit coupling is left out, which can move the gradients at and beside Te and I. In our tests it moved some heavy elements' by next to nothing, and Bi's in Bi₂Se₃ by over half.", "The gradients are those of the magnetic state, whose order, uneven filling of the orbitals or slight distortion can give a site a gradient or an asymmetry that the structure's symmetry forbids. Where it makes a site's atoms differ, the largest is given. An NQR line leaves out the hyperfine field of that order, which would split it.", "The remaining notes are on the crystal's structure and ground state.", "The ground state's two gaps alone don't show whether spin–orbit coupling has inverted the bands.", "In our tests on five chlorides and bromides, the gap in r²SCAN with a U was up to 1.5 eV too narrow.", "With spin–orbit coupling a gap in r²SCAN+U+rVV10 is usually too narrow, unless the bands are inverted, so it needn't be nearer the real one than the gap without.", "r²SCAN+U+rVV10 can choose the wrong magnetic order, or give one to a crystal that really has none.", "With a U, an order of the d orbitals can distort a crystal far more than it really does."], "caution": "Some of these results are doubtful; see the notes after them.", "values": {"sites": {"V1": {"Vzz_1e21_V_per_m2": -5.41, "asymmetry": 0.13, "isotope": "51V", "quadrupole_coupling_size_MHz": 6.8, "highest_NQR_line_MHz": 1.46}, "V2": {"Vzz_1e21_V_per_m2": -5.14, "asymmetry": 0.87, "isotope": "51V", "quadrupole_coupling_size_MHz": 6.47, "highest_NQR_line_MHz": 1.27}, "Te": {"Vzz_1e21_V_per_m2": -20.0, "asymmetry": 0.54}, "I1": {"Vzz_1e21_V_per_m2": -32.9, "asymmetry": 0.64, "isotope": "127I", "quadrupole_coupling_size_MHz": 547, "highest_NQR_line_MHz": 153}, "I2": {"Vzz_1e21_V_per_m2": -7.23, "asymmetry": 0.77, "isotope": "127I", "quadrupole_coupling_size_MHz": 120, "highest_NQR_line_MHz": 33.0}, "I3": {"Vzz_1e21_V_per_m2": -31.9, "asymmetry": 0.75, "isotope": "127I", "quadrupole_coupling_size_MHz": 531, "highest_NQR_line_MHz": 146}, "Cl1": {"Vzz_1e21_V_per_m2": -11.0, "asymmetry": 0.14, "Vzz_axis": "at 89° to its shortest bond (to V)", "isotope": "35Cl", "quadrupole_coupling_size_MHz": 21.7, "highest_NQR_line_MHz": 10.9}, "Cl2": {"Vzz_1e21_V_per_m2": -9.84, "asymmetry": 0.43, "Vzz_axis": "at 89° to its shortest bond (to V)", "isotope": "35Cl", "quadrupole_coupling_size_MHz": 19.4, "highest_NQR_line_MHz": 10.0}}}, "structure": {"cell": {"a": 13.239, "b": 7.594, "c": 6.43, "beta": 91.08}, "sites": [["V", "2a", 0, 0, 0], ["V", "4b", 0.2272, 0.2217, 0.9991], ["Te", "2a", 0.1557, 0, 0.708], ["I", "2a", 0.6515, 0, 0.7543], ["I", "2a", 0.8218, 0, 0.24], ["I", "4b", 0.4053, 0.2478, 0.7646], ["Cl", "2a", 0.3059, 0, 0.2166], ["Cl", "4b", 0.0782, 0.2244, 0.2079]], "relaxed_in": "r²SCAN+U+rVV10 (U = 1 eV on V)", "starting_structure": "a calculated one, made by putting other elements into a structure from the Materials Project or the Crystallography Open Database and relaxing it with the learned potential PET-OMat"}, "ground_state": {"method": "r²SCAN+U+rVV10", "program": "dft", "energy_above_hull_meV_per_atom": 160, "magnetic_order": "ferromagnetic"}, "notes_on_the_results": {"notes": ["By Löwdin's projections, Cl1's p orbital along the axis of Vzz holds 1.94 electrons, and the two across it 1.78 each on average; Cl2's p orbital along the axis of Vzz holds 1.91 electrons, and the two across it 1.77 each on average. These counts move charge from anions to cations, so they compare only between sites with like neighbours, and to about 0.03 electron. In our tests an imbalance of under 0.2 electron followed the gradient poorly.", "Where the asymmetry is near 1, Vzz's sign and axis say little.", "The remaining notes are on the crystal's structure and ground state.", "The crystal's relaxation began in space group P3m1 with 11 atoms in the primitive cell, and didn't keep that symmetry.", "The electrons with a U may settle in several states, and this is the lowest that a search found in this cell."]}, "run_times": {"this_property": ["r²SCAN+U+rVV10 single point with electric field gradients (11 atoms, 144 k-points, spin-polarised): 79 s on 16 vCPUs (Intel Xeon).", "r²SCAN+U+rVV10 single point (11 atoms, 144 k-points, spin-polarised): 76 s on 16 vCPUs (Intel Xeon).", "Together these used 41 vCPU-minutes."]}}